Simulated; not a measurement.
{"formula": "Sc6HfZr2", "space_group": "C2/m", "property": "plasma frequency and Fermi velocity", "method": {"name": "r²SCAN", "program": "The DFT code and BoltzTraP2 26.3.1", "known_error": "In our tests on 28 metals, its plasma frequencies missed the measured ones by 13% in the median and were mostly too high, most of all in the magnets Fe and FeSn, at 1.7 and 2.6 times the measured."}, "notes": ["BoltzTraP2 interpolated the bands from 706 irreducible k-points. The sums over the Fermi surface are at 300 K, without spin–orbit coupling. The plasma frequency is Drude's, unscreened. All electrons are taken to have one mean free path λ, which isn't calculated. Correlations that make electrons heavier are left out.", "These are the figures of the magnetic order that is given, and can change much with that order."], "caution": "The crystal's structure or ground state is in some doubt; see the notes after the results.", "values": {"plasma_frequency_eV": 2.75, "rms_fermi_velocity_1e5_m_per_s": 2.45, "resistivity_times_mean_free_path_1e-16_ohm_m2": 17.4, "lowest_plasma_frequency_eV": 2.23, "highest_plasma_frequency_eV": 3.12, "resistivity_times_mean_free_path_along_best_axis_1e-16_ohm_m2": 13.7, "resistivity_times_mean_free_path_along_worst_axis_1e-16_ohm_m2": 24.6, "spin_polarisation_of_current_percent": 0}, "structure": {"cell": {"a": 15.908, "b": 3.253, "c": 10.901, "beta": 129.62}, "sites": [["Sc", "4i", 0.0342, 0, 0.7421], ["Sc", "4i", 0.3005, 0, 0.9253], ["Sc", "4i", 0.3672, 0, 0.4085], ["Hf", "2a", 0, 0, 0], ["Zr", "4i", 0.3351, 0, 0.6697]], "relaxed_in": "r²SCAN", "starting_structure": "a calculated one from the Alexandria database"}, "ground_state": {"method": "r²SCAN", "program": "dft", "energy_above_hull_meV_per_atom": 39, "magnetic_order": "ferromagnetic", "kind_of_order_is_decided_in_this_method": false}, "notes_on_the_results": {"notes": ["The plasma frequency is 3.12 eV along b, 2.81 at 11° from the normal to the ab plane and 2.23 at 11° from a, with a root mean square of 2.75.", "The resistivity times λ is 13.7 × 10⁻¹⁶ Ω m² along b, 16.9 at 13° from the normal to the ab plane and 24.6 at 13° from a, with a harmonic mean of 17.4.", "The mean plasma frequency is 1.95 eV for the majority spin and 1.94 eV for the minority spin, which add in squares. In these sums the two spins have 0.58 and 0.58 states per eV and atom, with root-mean-square velocities of 2.47 and 2.44 × 10⁵ m/s. With one relaxation time, the current's spin polarisation is 0%.", "The remaining notes are on the crystal's structure and ground state.", "The magnetic order is undecided, since the lowest states are too close to rank with confidence. DFT often gives a metal weak moments that the real one lacks, so this one's may not be real."]}, "run_times": {"this_property": ["r²SCAN single point with band energies, 5 runs (9 atoms, 600 k-points, spin-polarised): from 55 s (bands at 275 k-points) to 70 s (bands at 320 k-points) on 16 vCPUs (AMD EPYC), summing to 5.2 min.", "BoltzTraP2, band interpolation and Boltzmann transport, 3 runs (9 atoms): from 6 s (17 bands, 104 irreducible k-points) to 9 s (18 bands, 706 irreducible k-points) on 4 vCPUs (AMD EPYC), summing to 22 s.", "Together these used 84 vCPU-minutes."]}}